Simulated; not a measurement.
{"formula": "Y3AlO6", "space_group": "Cmc2_1", "property": "Seebeck coefficient against doping and temperature", "of": {"carriers": "holes"}, "method": {"name": "Boltzmann equation at a constant relaxation time, on r²SCAN's bands with spin–orbit coupling", "program": "The DFT code and BoltzTraP2 26.3.1"}, "notes": ["BoltzTraP2 interpolated the bands from 158 k-points that symmetry leaves distinct, and misses further points near the edges by about 1 meV.", "Each mass is that of one parabolic band with as many holes and the same conductivity or Seebeck coefficient.", "While one sign of carrier conducts, the coefficient depends on how the relaxation time changes with energy, and not on its length. The second set of values has scattering in proportion to the density of states, which in doped crystals missed measurements by more, nearly always falling short, and sometimes had the wrong sign.", "The highest power factor is sought among the dopings of 10¹⁷ to 10²¹ per cm³ that give the coefficient the carriers' own sign, and leave the Fermi level within 0.5 eV of the gap.", "Doping only moves the Fermi level in the static crystal's bands, which is crude at 10²¹ per cm³. Phonon drag and polarons are left out, and whether the crystal can be so doped or so heated isn't calculated.", "The remaining notes are on the crystal's structure and ground state.", "The gap in r²SCAN is typically 20 to 30% too narrow, by our tests."], "caution": "Some of these results are doubtful; see the notes after them.", "structure": {"cell": {"a": 8.818, "b": 11.051, "c": 5.355}, "sites": [["Y", "4a", 0, 0.1032, 0], ["Y", "8b", 0.1927, 0.3941, 0.0447], ["Al", "4a", 0, 0.3056, 0.5813], ["O", "4a", 0, 0.2864, 0.2539], ["O", "4a", 0, 0.4548, 0.7065], ["O", "8b", 0.153, 0.238, 0.7453], ["O", "8b", 0.1605, 0.0157, 0.2738]], "relaxed_in": "r²SCAN", "starting_structure": "a calculated one from the Materials Project"}, "values": {"net_doping_per_cm3": [1e+18, 1e+19, 1e+20, 1e+21], "seebeck_coefficient_microvolt_per_K": {"300 K": [654, 456, 261, 80], "600 K": [720, 522, 324, 130], "900 K": [758, 560, 362, 167]}, "seebeck_coefficient_with_scattering_by_density_of_states_microvolt_per_K": {"300 K": [614, 417, 229, 85], "600 K": [699, 500, 304, 109], "900 K": [729, 531, 332, 131]}, "seebeck_coefficient_by_axis_microvolt_per_K": {"a": {"300 K": [626, 428, 230, 37], "600 K": [707, 509, 313, 155], "900 K": [816, 618, 423, 260]}, "b": {"300 K": [623, 425, 228, 24], "600 K": [674, 476, 277, 83], "900 K": [740, 542, 346, 173]}, "c": {"300 K": [658, 460, 265, 85], "600 K": [723, 525, 327, 131], "900 K": [757, 558, 360, 162]}}, "conductivity_over_relaxation_time_1e18_per_ohm_m_s": {"300 K": [0.014, 0.14, 1.4, 12], "600 K": [0.012, 0.12, 1.2, 11], "900 K": [0.01, 0.1, 1.0, 9.0]}, "conductivity_over_relaxation_time_by_axis_1e18_per_ohm_m_s": {"a": {"300 K": [0.0022, 0.022, 0.22, 1.3], "600 K": [0.0016, 0.016, 0.15, 1.2], "900 K": [0.0014, 0.014, 0.14, 1.3]}, "b": {"300 K": [0.0033, 0.033, 0.32, 1.8], "600 K": [0.0021, 0.021, 0.2, 1.3], "900 K": [0.0015, 0.015, 0.14, 1.1]}, "c": {"300 K": [0.037, 0.36, 3.6, 34], "600 K": [0.033, 0.33, 3.3, 30], "900 K": [0.028, 0.28, 2.7, 25]}}, "fermi_level_below_the_valence_band_top_eV": {"300 K": [-0.13, -0.07, -0.01, 0.09], "600 K": [-0.32, -0.2, -0.08, 0.07], "900 K": [-0.53, -0.35, -0.17, 0.03]}, "conductivity_mass_in_electron_masses": {"300 K": [2.0, 2.0, 2.0, 2.3], "600 K": [2.3, 2.3, 2.3, 2.6], "900 K": [2.8, 2.8, 2.8, 3.1]}, "seebeck_mass_in_electron_masses": {"300 K": [3.5, 3.5, 3.4, 2.8], "600 K": [2.9, 2.9, 2.9, 2.5], "900 K": [2.6, 2.6, 2.6, 2.4]}, "highest_power_factor_over_relaxation_time_1e10_W_per_m_K2_s": {"300 K": 12, "600 K": 20, "900 K": 25}, "doping_at_that_power_factor_per_cm3": {"300 K": 3e+20, "600 K": 6e+20, "900 K": 8e+20}, "seebeck_coefficient_at_that_power_factor_microvolt_per_K": {"300 K": 164, "600 K": 177, "900 K": 183}, "gap_of_these_bands_eV": 5.11}, "ground_state": {"method": "r²SCAN", "program": "dft", "energy_above_hull_meV_per_atom": 15, "magnetic_order": "none"}, "notes_on_the_results": {"notes": ["The bands have a gap of 5.11 eV, against a gap of 5.11 eV without spin–orbit coupling.", "Within 0.3 eV of their top, the valence bands have maxima at the zone-boundary point k = (0, 1, 0) (one valley), at the zone-boundary point k = (0, 1, 0) (one valley, 0.20 eV lower) and at a point near k = (0, 0.93, 0.35) (2 valleys, 0.29 eV lower). Here k is in the reciprocal axes of the conventional cell. Valleys with a barrier of under 15 meV between them count as one.", "The values without an axis are for grains of all orientations side by side. It can conduct under 5% as well along a and along b as it does at best, so the coefficient there is of little use.", "The remaining notes are on the crystal's structure and ground state.", "Learned potentials relaxed some other structures of this formula and put them higher, and DFT didn't calculate them, so one may still be lower."], "on_the_method": {"known_error": "In our only tests with gaps over 1 eV in r²SCAN, on three oxides and TiCoSb, whose gaps reach 2.2 eV, it fell short of all 14 measured coefficients, typically by a third."}}, "run_times": {"this_property": ["r²SCAN+SOC single point with band energies, 3 runs (20 atoms, 48 k-points): from 25 s (bands at 17 k-points) to 91 s (bands at 142 k-points) on 16 vCPUs (AMD EPYC), summing to 2.6 min.", "BoltzTraP2, band interpolation and Boltzmann transport (20 atoms, 34 bands, 158 irreducible k-points): 8 s on 4 vCPUs (AMD EPYC).", "BoltzTraP2, band interpolation and search for valleys (20 atoms, 34 bands, 158 irreducible k-points): 3 s on 4 vCPUs (AMD EPYC).", "Together these used 43 vCPU-minutes."]}}